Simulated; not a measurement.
{"formula": "SrYIn", "space_group": "Pnma", "property": "elastic stiffness", "method": {"name": "r²SCAN, from the stresses under strains of about 1% with the atoms relaxed, at 0 K", "program": "dft", "known_error": "In our tests of r²SCAN on semiconductors and insulators without moments, the bulk modulus was typically 6% from the measured one (167 crystals), and the shear modulus 4%, mostly too high (57). The strained cells have tetrahedra with Blöchl's correction."}, "notes": ["The constants are the independent ones, in Voigt's notation, with x along a and y in the plane of a and b.", "The first three moduli are a polycrystal's, as Hill's means of Reuss's and Voigt's bounds, and they give the sound speeds and the Debye temperature. The hydrostatic bulk modulus is a single crystal's, in the limit of zero pressure. The minimum conductivity is Cahill's estimate of what vibrations alone would carry in the same solid fully disordered, at high temperature, and isn't the crystal's.", "An elastically stable crystal can still have unstable vibrations.", "The remaining notes are on the crystal's structure and ground state.", "In an intermetallic compound, boride, carbide or silicide of a transition metal, the gap in r²SCAN can be too wide as well as too narrow."], "values": {"bulk_modulus_GPa": 35.6, "shear_modulus_GPa": 19.9, "young_modulus_GPa": 50.4, "poisson_ratio": 0.26, "elastically_stable": true, "elastic_constants_GPa": {"C11": 45.1, "C12": 23.5, "C13": 25.1, "C22": 66.3, "C23": 32.4, "C33": 53.9, "C44": 29.2, "C55": 20.2, "C66": 28.6}, "density_g_per_cm3": 4.69, "hydrostatic_bulk_modulus_GPa": 34.9, "bulk_modulus_bounds_GPa": [34.9, 36.4], "shear_modulus_bounds_GPa": [18.6, 21.2], "universal_anisotropy_index": 0.73, "bulk_over_shear_modulus": 1.79, "young_moduli_along_x_y_z_GPa": [31.9, 44.7, 33.0], "linear_compressibilities_along_x_y_z_per_TPa": [14.5, 5.91, 8.24], "longitudinal_sound_speed_km_per_s": 3.64, "transverse_sound_speed_km_per_s": 2.06, "mean_sound_speed_km_per_s": 2.29, "debye_temperature_K": 210, "minimum_lattice_thermal_conductivity_W_per_m_K": 0.41}, "structure": {"cell": {"a": 8.504, "b": 5.242, "c": 9.249}, "sites": [["Sr", "4c", 0.0173, 0.25, 0.1825], ["Y", "4c", 0.1496, 0.25, 0.5774], ["In", "4c", 0.2807, 0.25, 0.8981]], "relaxed_in": "r²SCAN", "starting_structure": "a calculated one from the Alexandria database"}, "ground_state": {"method": "r²SCAN", "program": "dft", "energy_above_hull_meV_per_atom": 27, "magnetic_order": "none"}, "run_times": {"this_property": ["r²SCAN relaxation in a fixed cell for the elastic constants, 6 runs (12 atoms, 832 k-points): from 43 s (3 steps) to 86 s (4 steps) on 16 vCPUs, summing to 6.0 min."]}}